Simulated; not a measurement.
{"formula": "K3AgH4", "space_group": "Imm2", "property": "refractive index and optical absorption", "method": {"name": "r²SCAN by independent particles, moved to HSE06's gap, without excitons, local fields, phonons or spin–orbit coupling", "program": "dft", "known_error": "In our tests on 54 crystals with direct gaps over 1.2 eV, it missed the refractive index measured below the gap by 3% on average, while Abbe numbers were about a quarter too high, and absorption near the edge was often only half the measured."}, "notes": ["The onsets share the error of HSE06's gap. In our tests on 80 compounds of Cu or Ag, HSE06 missed the measured gap by 0.35 eV on average, and was usually too narrow.", "Coordinates of k are in the reciprocal axes of the conventional cell.", "The remaining notes are on the crystal's structure and ground state.", "The gap in r²SCAN is typically 20 to 30% too narrow, by our tests."], "values": {"refractive_index_at_long_wavelengths": 1.86, "electronic_permittivity": 3.45, "refractive_index_at_589_nm": 1.97, "refractive_index_at_589_nm_by_polarisation": {"along a": 2.0, "along b": 1.92, "along c": 1.98}, "birefringence_at_long_wavelengths": 0.051, "birefringence_at_589_nm": 0.086, "abbe_number": 9.5, "onset_of_direct_absorption_at_1_per_μm_eV": 3.1, "onset_above_band_gap_eV": 0.07, "onset_of_direct_absorption_at_10_per_μm_eV": 3.54, "direct_absorption_at_589_nm_per_μm": 0, "efficiency_of_an_ideal_solar_cell_0.5_μm_thick_by_direct_absorption_percent": 3.4}, "structure": {"cell": {"a": 5.991, "b": 8.443, "c": 6.169}, "sites": [["K", "2a", 0, 0, 0], ["K", "4d", 0, 0.2408, 0.4645], ["Ag", "2b", 0, 0.5, 0.0037], ["H", "4c", 0.2632, 0, 0.6889], ["H", "4d", 0, 0.312, 0.8752]], "relaxed_in": "r²SCAN", "starting_structure": "a calculated one from the Alexandria database"}, "ground_state": {"method": "r²SCAN", "program": "dft", "energy_above_hull_meV_per_atom": 76, "magnetic_order": "none"}, "notes_on_the_results": {"notes": ["Every transition is moved up by 0.48 eV, which makes the least direct gap 3.07 eV, as in HSE06. The band gap in HSE06 is 3.03 eV, and without phonons nothing is absorbed between the two.", "The transition across r²SCAN's least direct gap, at the zone-boundary point k = (0.5, 0, 0.5), is weak: its Kane energy 2|p|²/m is 0.72 eV, as a mean over polarisations (1.4 along a, 0.00 along b and 0.77 along c). The first transition at that point whose mean Kane energy is 1 eV or more lies 0.88 eV higher.", "Some polarisation reaches 1 per μm at 3.08 eV, and at 3.24 eV all of them do, a spread of 0.16 eV. By axis, it is first reached at 3.08 eV along a, 3.24 eV along b and 3.09 eV along c.", "Up to 10 eV, the mean ε₂, smoothed by 0.1 eV, has peaks of 5.3 at 4.1 eV and 4.6 at 4.9 eV.", "Sunlight (AM1.5G) offers 1.7 mA/cm² above the band gap of 3.03 eV, of which a film 500 nm thick on a mirror, with no reflection at its front, absorbs 1.4. With only the radiative loss of a perfect absorber with that gap, a film's efficiency would be 3.4%."]}, "run_times": {"this_property": ["HSE06 single point with band energies (8 atoms, 4×4×4 k-mesh, bands at 2 k-points): 14 s on 16 vCPUs (Intel Xeon).", "r²SCAN single point with independent-particle optics (8 atoms, 5×5×5 k-mesh, 56 bands, k·p interpolation between the k-points): 33 s on 4 vCPUs (Intel Xeon).", "r²SCAN single point with independent-particle optics (8 atoms, 5×5×5 k-mesh, 1 k-point for the optics, 15 empty bands): 13 s on 4 vCPUs (Intel Xeon).", "Together these used 6.8 vCPU-minutes."]}}